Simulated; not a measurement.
{"material": "amorphous SiO₂/largely crystalline HfO₂ with an oxide layer of 75% Al and 25% Sr", "family": "dipole layers between amorphous silica and largely crystalline hafnia", "design": {"dopant": "Al", "codopant": "Sr", "share": 25}, "added_cations_1e14_per_cm2": {"Al": 5.44, "Sr": 1.81}, "method": "Learned potentials made this structure. NEP89 quenched the two films, and PET-MAD relaxed them, and then, with every mass set to 25 u, melted the middle of the stack at 5000 K, held it at 3200 K for 4.5 ps, cooled it to 1400 K in 9 ps and then to 100 K, and relaxed it. r²SCAN at 500 eV (PAW, Γ point, dipole correction) then relaxed it for up to 12 steps, towards 0.12 eV/Å. Atoms tagged 0 stayed where the potentials put them, and those tagged 2 moved as one body. The undoped stacks' and crystalline oxides' values were calculated beforehand in the DFT code, with the same PAW files. A threshold shift is the vacuum step of a blank, which is the same stack with a layer of HfO₂, less this stack's.", "check_against_measurements": "This method missed its check: for six elements, differences between mean shifts were 0.32 V off, where 0.25 was allowed and predicting no change gives 0.44. That supports a large change's direction, and not its size. The other quantities are unchecked. Measured with Al alone, in other stacks: +40 mV for each 10¹⁴/cm² (Suarez-Segovia et al., IEEE Electron Device Letters), and +0.12 V for 0.56 nm of its oxide (Zheng et al., IEEE Transactions on Electron Devices, 2022). Measured with Sr alone, in other stacks: the most negative of five caps of unknown dose (Kirsch et al., Applied Physics Letters, 2008), whose shifts were 0.25 to 0.6 V in size (Sivasubramani et al., VLSI Symposium 2007).", "limits": "There is no silicon channel, gate metal or fixed charge, and the layer was put at the interface by hand. The potentials have no explicit long-range electrostatics. PET-MAD's energies favour large dipoles more than r²SCAN's do, so it probably exaggerates differences between layers. The slab's free faces can set its gap. The melt's height is fixed by an assumed volume for each oxide, which the added thickness mostly repeats.", "note": "This is one small glass. Its step scatters from glass to glass by 0.6 to 1.2 V, depending on the layer, so only the mean of many is a prediction. A state's shares are as the DFT code divides it among the atoms, and another division would give other shares.", "zero_of_the_shifts": "The blank only adds HfO₂ to HfO₂, which should shift nothing, yet its vacuum step lies 0.26 ± 0.05 V from that of the stack with no layer, for an unknown cause. So the zero of these shifts is unsure by about that much, and those from the blank were mostly more negative than the measured ones. This layer's mean shift is negative from the blank and positive from the stack with no layer, so the calculation doesn't show which way it moves a threshold.", "threshold_shift_of_all_cells_V": {"mean": -0.218, "standard_error": 0.081, "cells": 128, "mean_from_the_stack_with_no_layer": 0.046}, "r2SCAN": {"vacuum_step_hafnia_less_silica_eV": -1.692, "slab_gap_eV": 4.383, "highest_filled_state_shares": {"O": 0.95, "Si": 0.0, "Hf": 0.04, "Al": 0.01, "Sr": 0.0}, "lowest_empty_state_shares": {"O": 0.39, "Si": 0.0, "Hf": 0.61, "Al": 0.0, "Sr": 0.0}, "threshold_shift_V": 0.23, "largest_force_left_eV_per_angstrom": 0.116, "dopants": {"Al": {"effective_coordination_number": 4.17, "oxygen_bond_angstrom": 1.788, "share_of_its_oxygens_on_Si": 0.44, "share_of_its_oxygens_on_Hf": 0.39}, "Sr": {"effective_coordination_number": 6.24, "oxygen_bond_angstrom": 2.651, "share_of_its_oxygens_on_Si": 0.36, "share_of_its_oxygens_on_Hf": 0.71}}, "Si_O_Si_bridges": 42, "oxygens_on_one_Si": 12, "O_O_bonds": 0}, "structure_from_the_learned_potentials": {"cell_angstrom": [10.5, 10.5, 29.0], "elements": "O Si O O O O O O O O O O O Si Si Si O O Si Si O O O O Si Si O Si Si O Si O Si O O O O Si O Si Si O O O Si O O O O O Si O O O O O O O Si O Si O Si O O Si Si Si Si O O O Hf O O Hf Hf O O O O O O O O O O O O Hf O O O Hf O Hf O O O O O O Hf O Hf O O Hf Hf Hf O O Hf O O O Hf Hf O O O O Hf O Hf Hf O Hf O Hf O Hf O O Hf Hf O O O Hf O O O Hf O Al O O O O O O Sr Al Al O O O Sr Al O Al Al", "tags": "0110011100010000110011011111000110010011100000101001011000011110001100111112112222211121222111121121222111221121222211221121212211222112221112121111111111111111111", "positions_angstrom": [[9.02, 7.674, 6.229], [9.098, 6.931, 11.831], [4.119, 8.317, 10.191], [6.569, 7.898, 8.839], [5.704, 0.952, 7.881], [1.723, 7.984, 13.492], [6.047, 8.786, 12.025], [2.553, 1.501, 10.213], [7.184, 9.766, 6.292], [5.627, 4.313, 5.663], [6.888, 3.154, 7.548], [1.535, 3.778, 11.081], [9.786, 10.264, 6.189], [10.114, 6.482, 6.567], [3.222, 9.884, 6.51], [6.782, 3.162, 5.92], [7.874, 0.132, 12.922], [10.241, 8.214, 15.294], [4.653, 4.762, 6.929], [9.652, 3.538, 6.204], [5.711, 6.343, 10.622], [2.132, 7.038, 11.08], [3.261, 10.345, 8.062], [5.979, 2.71, 9.886], [5.058, 7.666, 11.36], [2.551, 7.979, 9.84], [1.821, 9.441, 9.882], [0.245, 8.582, 13.822], [9.175, 4.836, 8.826], [6.327, 1.685, 5.429], [5.993, 0.391, 6.357], [7.404, 10.076, 10.334], [2.591, 7.688, 17.259], [0.166, 2.249, 6.062], [3.303, 5.57, 6.504], [10.441, 6.029, 11.568], [5.41, 5.811, 7.895], [2.508, 6.942, 6.922], [5.665, 0.974, 11.81], [5.674, 2.574, 11.467], [7.817, 8.732, 9.528], [2.224, 7.022, 8.514], [3.272, 8.268, 6.429], [9.987, 6.098, 8.159], [8.67, 9.215, 6.72], [1.891, 0.118, 5.888], [8.59, 7.681, 10.491], [4.352, 3.371, 7.766], [9.68, 1.98, 14.783], [10.084, 5.055, 5.757], [0.534, 0.724, 6.592], [9.64, 4.093, 10.165], [1.067, 7.062, 6.21], [2.396, 2.265, 12.986], [6.734, 3.357, 12.366], [8.748, 9.251, 8.341], [8.274, 3.358, 5.348], [9.363, 3.619, 7.787], [5.638, 2.512, 8.354], [4.151, 3.209, 11.539], [6.765, 10.26, 11.819], [4.172, 7.209, 12.672], [0.092, 4.434, 11.398], [4.597, 10.316, 5.789], [0.81, 0.624, 8.221], [6.348, 6.304, 9.095], [2.632, 2.61, 11.411], [2.557, 6.864, 12.63], [2.168, 0.381, 9.111], [7.698, 5.417, 9.09], [2.448, 6.535, 16.121], [2.402, 5.381, 13.204], [6.325, 0.059, 16.489], [8.252, 10.389, 15.65], [7.26, 8.515, 19.986], [1.933, 0.736, 23.219], [8.114, 10.459, 19.483], [1.556, 4.516, 17.782], [3.682, 7.135, 23.651], [3.682, 9.942, 23.592], [7.181, 9.944, 23.599], [7.184, 1.885, 23.65], [3.683, 4.692, 23.597], [7.63, 6.64, 15.518], [8.906, 9.251, 18.176], [2.234, 7.048, 18.747], [8.923, 4.739, 21.643], [8.786, 1.64, 18.718], [8.932, 7.46, 21.836], [8.932, 0.738, 23.222], [5.431, 9.987, 21.638], [10.326, 5.861, 19.752], [3.218, 2.297, 17.204], [1.844, 9.373, 19.414], [5.45, 4.349, 17.455], [1.933, 5.987, 23.224], [8.842, 4.065, 17.405], [7.995, 5.965, 12.47], [8.922, 9.988, 21.638], [0.099, 8.598, 20.049], [7.18, 4.695, 23.605], [5.432, 4.739, 21.642], [5.434, 0.737, 23.223], [4.724, 0.757, 15.662], [5.559, 4.729, 19.431], [3.748, 8.924, 19.934], [3.682, 1.883, 23.649], [0.183, 3.323, 22.124], [8.909, 4.185, 19.482], [1.767, 5.307, 19.613], [1.93, 4.734, 21.641], [7.11, 3.407, 20.019], [3.684, 8.573, 22.121], [1.933, 2.208, 21.832], [5.433, 7.46, 21.838], [1.93, 9.983, 21.636], [5.385, 8.481, 18.846], [9.011, 7.341, 19.333], [0.18, 9.942, 23.589], [0.184, 7.135, 23.649], [9.259, 6.756, 17.438], [0.203, 10.217, 13.814], [0.183, 8.572, 22.12], [1.775, 0.761, 19.308], [7.183, 3.328, 22.126], [8.55, 8.258, 16.305], [7.184, 7.136, 23.652], [3.683, 3.324, 22.123], [0.398, 3.42, 19.912], [8.879, 2.162, 16.769], [0.184, 1.884, 23.648], [8.931, 5.989, 23.227], [5.435, 2.21, 21.838], [5.192, 6.596, 19.115], [4.882, 2.805, 16.313], [5.434, 5.988, 23.228], [8.933, 2.212, 21.836], [0.182, 4.693, 23.595], [6.312, 0.056, 18.554], [1.634, 2.444, 18.392], [3.581, 4.059, 19.836], [1.933, 7.457, 21.834], [0.386, 1.846, 17.049], [7.182, 8.577, 22.124], [4.32, 3.911, 14.789], [2.857, 3.816, 13.83], [6.53, 8.576, 16.891], [8.304, 4.122, 14.786], [1.763, 9.089, 17.358], [9.834, 3.802, 12.725], [10.353, 5.266, 15.422], [7.691, 5.789, 19.396], [1.944, 0.885, 15.302], [7.97, 4.339, 13.055], [9.095, 0.439, 14.107], [9.602, 8.119, 12.787], [1.541, 3.621, 15.023], [4.14, 8.163, 17.191], [5.235, 6.394, 15.775], [10.207, 3.691, 14.482], [6.847, 2.034, 16.568], [8.729, 5.395, 16.115], [1.433, 5.093, 16.126]]}, "structure_after_r2SCAN": {"cell_angstrom": [10.5, 10.5, 29.0], "elements": "O Si O O O O O O O O O O O Si Si Si O O Si Si O O O O Si Si O Si Si O Si O Si O O O O Si O Si Si O O O Si O O O O O Si O O O O O O O Si O Si O Si O O Si Si Si Si O O O Hf O O Hf Hf O O O O O O O O O O O O Hf O O O Hf O Hf O O O O O O Hf O Hf O O Hf Hf Hf O O Hf O O O Hf Hf O O O O Hf O Hf Hf O Hf O Hf O Hf O O Hf Hf O O O Hf O O O Hf O Al O O O O O O Sr Al Al O O O Sr Al O Al Al", "tags": "0110011100010000110011011111000110010011100000101001011000011110001100111112112222211121222111121121222111221121222211221121212211222112221112121111111111111111111", "positions_angstrom": [[9.02, 7.674, 6.229], [8.995, 6.841, 11.842], [4.054, 8.254, 10.19], [6.569, 7.898, 8.839], [5.704, 0.952, 7.881], [1.552, 7.837, 13.567], [5.939, 8.717, 12.021], [2.518, 1.496, 10.208], [7.184, 9.766, 6.292], [5.627, 4.313, 5.663], [6.888, 3.154, 7.548], [1.436, 3.729, 11.112], [9.786, 10.264, 6.189], [10.114, 6.482, 6.567], [3.222, 9.884, 6.51], [6.782, 3.162, 5.92], [7.712, 0.045, 12.94], [9.982, 7.944, 15.353], [4.653, 4.762, 6.929], [9.652, 3.538, 6.204], [5.672, 6.309, 10.607], [1.993, 7.054, 11.091], [3.261, 10.345, 8.062], [5.936, 2.69, 9.893], [4.962, 7.588, 11.362], [2.485, 7.966, 9.851], [1.801, 9.446, 9.88], [0.058, 8.391, 13.926], [9.175, 4.836, 8.826], [6.327, 1.685, 5.429], [5.993, 0.391, 6.357], [7.369, 10.021, 10.352], [2.222, 7.475, 17.306], [0.166, 2.249, 6.062], [3.303, 5.57, 6.504], [10.363, 5.951, 11.665], [5.41, 5.811, 7.895], [2.508, 6.942, 6.922], [5.537, 0.886, 11.746], [5.565, 2.495, 11.449], [7.823, 8.707, 9.53], [2.224, 7.022, 8.514], [3.272, 8.268, 6.429], [9.987, 6.098, 8.159], [8.67, 9.215, 6.72], [1.891, 0.118, 5.888], [8.582, 7.636, 10.491], [4.352, 3.371, 7.766], [9.454, 1.793, 14.825], [10.084, 5.055, 5.757], [0.534, 0.724, 6.592], [9.576, 4.078, 10.175], [1.067, 7.062, 6.21], [2.276, 2.191, 12.979], [6.604, 3.246, 12.382], [8.748, 9.251, 8.341], [8.274, 3.358, 5.348], [9.363, 3.619, 7.787], [5.638, 2.512, 8.354], [4.064, 3.153, 11.537], [6.65, 10.184, 11.798], [4.035, 7.132, 12.648], [-0.014, 4.358, 11.451], [4.597, 10.316, 5.789], [0.81, 0.624, 8.221], [6.348, 6.304, 9.095], [2.547, 2.573, 11.425], [2.416, 6.787, 12.633], [2.168, 0.381, 9.111], [7.698, 5.417, 9.09], [2.154, 6.297, 16.19], [2.283, 5.294, 13.209], [6.012, -0.189, 16.47], [7.979, 10.164, 15.659], [6.841, 8.258, 20.012], [1.48, 0.45, 23.248], [7.726, 10.192, 19.496], [1.184, 4.292, 17.846], [3.229, 6.848, 23.68], [3.229, 9.655, 23.62], [6.728, 9.657, 23.628], [6.731, 1.599, 23.678], [3.23, 4.406, 23.625], [7.342, 6.398, 15.502], [8.506, 8.986, 18.194], [1.831, 6.822, 18.785], [8.469, 4.452, 21.672], [8.403, 1.362, 18.721], [8.478, 7.174, 21.864], [8.478, 0.452, 23.25], [4.978, 9.7, 21.666], [9.893, 5.603, 19.8], [2.9, 2.112, 17.226], [1.421, 9.122, 19.455], [5.122, 4.082, 17.524], [1.48, 5.7, 23.252], [8.467, 3.823, 17.43], [7.882, 5.852, 12.422], [8.468, 9.701, 21.666], [-0.347, 8.357, 20.079], [6.727, 4.408, 23.634], [4.978, 4.452, 21.671], [4.98, 0.451, 23.252], [4.401, 0.525, 15.681], [5.144, 4.493, 19.476], [3.317, 8.64, 19.979], [3.229, 1.596, 23.678], [-0.27, 3.037, 22.152], [8.486, 3.91, 19.508], [1.331, 5.092, 19.66], [1.477, 4.448, 21.67], [6.68, 3.132, 20.048], [3.231, 8.286, 22.149], [1.48, 1.922, 21.86], [4.98, 7.173, 21.867], [1.477, 9.697, 21.665], [4.969, 8.275, 18.889], [8.579, 7.072, 19.353], [-0.273, 9.656, 23.618], [-0.27, 6.848, 23.678], [8.871, 6.506, 17.471], [0.009, 10.024, 13.964], [-0.27, 8.285, 22.148], [1.5, 0.509, 19.326], [6.729, 3.042, 22.155], [8.234, 8.018, 16.3], [6.731, 6.85, 23.68], [3.23, 3.037, 22.152], [-0.032, 3.15, 19.937], [8.585, 1.926, 16.787], [-0.269, 1.597, 23.677], [8.478, 5.702, 23.255], [4.982, 1.924, 21.866], [4.811, 6.361, 19.09], [4.59, 2.567, 16.346], [4.98, 5.701, 23.256], [8.48, 1.925, 21.864], [-0.272, 4.406, 23.623], [5.933, -0.209, 18.545], [1.348, 2.229, 18.48], [3.132, 3.775, 19.855], [1.479, 7.171, 21.862], [0.084, 1.664, 17.135], [6.729, 8.291, 22.152], [4.086, 3.737, 14.859], [2.64, 3.722, 13.876], [6.19, 8.331, 16.853], [8.076, 3.929, 14.763], [1.369, 8.858, 17.394], [9.693, 3.694, 12.744], [10.072, 5.035, 15.517], [7.266, 5.516, 19.414], [1.705, 0.72, 15.378], [7.816, 4.244, 13.047], [8.892, 0.246, 14.164], [9.423, 8.009, 12.851], [1.303, 3.466, 15.025], [3.761, 7.997, 17.248], [4.946, 6.164, 15.928], [9.962, 3.505, 14.513], [6.538, 1.785, 16.58], [8.425, 5.153, 16.141], [1.146, 4.863, 16.196]]}, "run_times": ["melt and quench of 2 cells with the learned potential PET-MAD, 64 runs (163 atoms): 3,071 to 5,896 s each on 4 vCPUs (AMD EPYC, Intel Xeon).", "r²SCAN relaxation, 128 runs (163 atoms): 116 to 960 s each on 16 vCPUs (AMD EPYC, Intel Xeon).", "HSE06 single point, 4 runs (163 atoms): 497 to 855 s each on 16 vCPUs (AMD EPYC, Intel Xeon)."]}